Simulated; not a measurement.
{"formula": "CaCl2", "space_group": "Pnnm", "property": "Seebeck coefficient against doping and temperature", "of": {"carriers": "holes"}, "method": {"name": "Boltzmann equation at a constant relaxation time, on HSE06's bands with spin–orbit coupling, as our own script fitted them to its levels and r²SCAN's", "program": "Our DFT code and BoltzTraP2 26.3.1", "known_error": "In our only tests with gaps over 1 eV in r²SCAN, on three oxides and TiCoSb, whose gaps reach 2.2 eV, it fell short of all 14 measured coefficients, typically by a third."}, "notes": ["BoltzTraP2 interpolated the bands from 134 k-points that symmetry leaves distinct, and misses further points near the edges by about 2 meV.", "Each mass is that of one parabolic band with as many holes and the same conductivity or Seebeck coefficient.", "The values without an axis are for grains of all orientations side by side.", "While one sign of carrier conducts, the coefficient depends on how the relaxation time changes with energy, and not on its length. The second set of values has scattering in proportion to the density of states, which in doped crystals missed measurements by more, nearly always falling short, and sometimes had the wrong sign.", "Doping only moves the Fermi level in the static crystal's bands, which is crude at 10²¹ per cm³. Phonon drag and polarons are left out, and whether the crystal can be so doped or so heated isn't calculated.", "The remaining notes are on the crystal's structure and ground state.", "A real form can lie above another if it is made at high pressure or temperature. DFT can also misrank two forms, as r²SCAN puts rutile above anatase, and hcp Co above bcc.", "The gap of a halide in r²SCAN+rVV10 is typically 25 to 35% too narrow, by our tests."], "caution": "Some of these results are doubtful; see the notes after them.", "values": {"net_doping_per_cm3": [1e+18, 1e+19, 1e+20, 1e+21], "seebeck_coefficient_microvolt_per_K": {"300 K": [676, 480, 299, 163], "600 K": [822, 624, 427, 240], "900 K": [868, 670, 472, 276]}, "seebeck_coefficient_with_scattering_by_density_of_states_microvolt_per_K": {"300 K": [515, 318, 134, 39], "600 K": [678, 480, 286, 126], "900 K": [772, 573, 377, 197]}, "seebeck_coefficient_by_axis_microvolt_per_K": {"a": {"300 K": [605, 409, 230, 142], "600 K": [820, 622, 428, 259], "900 K": [889, 691, 493, 301]}, "b": {"300 K": [714, 517, 332, 172], "600 K": [824, 626, 429, 235], "900 K": [862, 664, 466, 268]}, "c": {"300 K": [693, 496, 312, 160], "600 K": [819, 621, 424, 234], "900 K": [863, 664, 466, 270]}}, "conductivity_over_relaxation_time_1e18_per_ohm_m_s": {"300 K": [0.0094, 0.093, 0.87, 6.9], "600 K": [0.0063, 0.063, 0.62, 5.8], "900 K": [0.0051, 0.051, 0.51, 4.9]}, "conductivity_over_relaxation_time_by_axis_1e18_per_ohm_m_s": {"a": {"300 K": [0.0084, 0.082, 0.69, 3.5], "600 K": [0.004, 0.04, 0.39, 3.5], "900 K": [0.0035, 0.035, 0.35, 3.4]}, "b": {"300 K": [0.012, 0.12, 1.2, 11], "600 K": [0.0095, 0.095, 0.94, 9.0], "900 K": [0.0076, 0.076, 0.76, 7.3]}, "c": {"300 K": [0.0077, 0.077, 0.74, 6.2], "600 K": [0.0054, 0.054, 0.54, 5.0], "900 K": [0.0043, 0.043, 0.43, 4.1]}}, "fermi_level_below_the_valence_band_top_eV": {"300 K": [-0.12, -0.06, 0.0, 0.08], "600 K": [-0.34, -0.22, -0.1, 0.03], "900 K": [-0.58, -0.4, -0.22, -0.04]}, "conductivity_mass_in_electron_masses": {"300 K": [3.0, 3.0, 3.2, 4.1], "600 K": [4.5, 4.5, 4.5, 4.8], "900 K": [5.5, 5.5, 5.5, 5.7]}, "seebeck_mass_in_electron_masses": {"300 K": [4.1, 4.2, 4.7, 6.9], "600 K": [6.4, 6.4, 6.4, 6.7], "900 K": [6.1, 6.1, 6.1, 6.0]}, "highest_power_factor_over_relaxation_time_1e10_W_per_m_K2_s": {"300 K": 18, "600 K": 34, "900 K": 38}, "doping_at_that_power_factor_per_cm3": {"300 K": 1e+21, "600 K": 1e+21, "900 K": 1e+21}, "seebeck_coefficient_at_that_power_factor_microvolt_per_K": {"300 K": 163, "600 K": 240, "900 K": 276}, "gap_of_these_bands_eV": 7.02}, "structure": {"cell": {"a": 6.16, "b": 6.463, "c": 4.124}, "sites": [["Ca", "2a", 0, 0, 0], ["Cl", "4g", 0.2628, 0.3402, 0]], "relaxed_in": "r²SCAN+rVV10", "starting_structure": "a measured one from the Crystallography Open Database"}, "ground_state": {"method": "r²SCAN+rVV10", "program": "our DFT code", "energy_above_hull_meV_per_atom": 10, "magnetic_order": "none"}, "repeats": [{"of": "Boltzmann transport at a constant relaxation time", "report": ["VASP repeated HSE06, without spin–orbit coupling and on a coarser k-mesh, at 78 of the fit's k-points, chiefly those near the carriers' band edges. Its levels near the edges there differ from our DFT code's by up to 12 meV, and the fit was made again with those differences added. What the finer mesh and the coupling do to the bands is still our DFT code's, and is unchecked. The interpolation, the sums and what is assumed of the scattering are the same for both codes.", "The bands then have a gap of 7.03 eV.", "At the same dopings, the Seebeck coefficients in μV/K are 673, 477, 297 and 163 at 300 K; 821, 623, 426 and 240 at 600 K; 868, 670, 472 and 276 at 900 K.", "The doped conductivities over the relaxation time, in 10¹⁸/(Ω m s), are 0.0095, 0.094, 0.87 and 6.9 at 300 K; 0.0063, 0.063, 0.62 and 5.8 at 600 K; 0.0051, 0.051, 0.51 and 4.9 at 900 K."], "run_times": {"this_calculation": ["Our DFT code, HSE06 single point with band energies, 13 runs (6 atoms, 16 k-points, bands at 6 k-points): 6 to 8 s each on 16 vCPUs (AMD EPYC), summing to 90 s.", "BoltzTraP2, band interpolation and Boltzmann transport (6 atoms, 12 bands, 134 irreducible k-points): 5 s on 4 vCPUs (AMD EPYC).", "BoltzTraP2, band interpolation and search for valleys (6 atoms, 12 bands, 134 irreducible k-points): 3 s on 4 vCPUs (AMD EPYC)."]}}], "notes_on_the_results": {"notes": ["The bands are r²SCAN's, corrected by a fit to HSE06's own levels at 80 k-points. Near the edges the fit misses a point that is left out of it by about 8 meV, on average.", "The bands have a gap of 7.02 eV, against a gap of 6.04 eV in r²SCAN with spin–orbit coupling.", "Within 0.3 eV of their top, the valence bands have maxima at Γ (one valley), at Γ (one valley, 0.09 eV lower) and at the zone-boundary point k = (0.5, 0, 0) (one valley, 0.09 eV lower). Here k is in the reciprocal axes of the conventional cell. Valleys with a barrier of under 15 meV between them count as one.", "The highest power factor is sought among the dopings of 10¹⁷ to 10²¹ per cm³ that give the coefficient the carriers' own sign, and leave the Fermi level within 0.5 eV of the gap. At 300, 600 and 900 K it is still rising at one of those limits.", "The remaining notes are on the crystal's structure and ground state.", "The crystal lies 10 meV per atom above another structure of this formula, one built by analogy in space group Pbca."]}, "run_times": {"this_property": ["Our DFT code, r²SCAN single point, 2 runs (6 atoms): 8 s (54 k-points) and 14 s (240 k-points) on 4 vCPUs (AMD EPYC).", "Our DFT code, r²SCAN single point with band energies, 2 runs (6 atoms, 54 k-points): 6 s (bands at 4 k-points) and 15 s (bands at 87 k-points) on 4 vCPUs (AMD EPYC).", "Our DFT code, r²SCAN+SOC single point with band energies, 2 runs (6 atoms, 54 k-points): 5 s (bands at 54 k-points) and 13 s (bands at 103 k-points) on 16 vCPUs (AMD EPYC).", "Our DFT code, r²SCAN+SOC single point with band energies, 3 runs (6 atoms, 54 k-points): from 12 s (bands at 9 k-points) to 16 s (bands at 18 k-points) on 4 vCPUs (AMD EPYC), summing to 42 s.", "Our DFT code, HSE06+SOC single point with band energies, 3 runs (6 atoms, 45 k-points, light settings): from 46 s (bands at 20 k-points) to 54 s (bands at 28 k-points) on 16 vCPUs (AMD EPYC), summing to 2.5 min.", "BoltzTraP2, band interpolation and Boltzmann transport (6 atoms, 12 bands, 134 irreducible k-points): 5 s on 4 vCPUs (AMD EPYC).", "BoltzTraP2, band interpolation and search for valleys (6 atoms, 12 bands, 134 irreducible k-points): 3 s on 4 vCPUs (AMD EPYC)."]}}